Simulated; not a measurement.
{"formula": "Ti2CoPd", "space_group": "P4/mmm", "property": "surface energy and work function", "of": {"face": "(1 0 0)", "termination": "half a plane of CoPd, with 2 Ti at 1.53 Å beneath it as cut"}, "method": {"name": "r²SCAN on a slab", "program": "dft", "known_error": "In our r²SCAN tests on four faces of Fe and Ni, work functions were 0.25 to 1.0 eV too low, and Fe's mean surface energy matched measurement; other magnets' are untested."}, "notes": ["The slab was started in the crystal's magnetic order, and no other was tried at the face.", "The surface stress is rough: in our test on one face of a metal, it went from 0.8 to 1.9 N/m with the mesh and the thickness.", "The moments are sizes, for each element's outermost atoms, however deep those lie. Each is within a sphere whose radius is about 0.4 of its atom's shortest bond, so a change in that bond at the face changes the value by that alone.", "The cut leaves half of one plane on each side, and a face that ends in a whole plane can have very different values.", "The cut breaks 21.0 Ti–Co (2.60 Å), 21.0 Ti–Pd (2.73 Å), 10.5 Ti–Ti (3.06 Å), 5.2 Co–Co (3.06 Å), 5.2 Co–Pd (3.12 Å) and 5.2 Pd–Pd (3.06 Å) bonds per nm², for the two new faces together.", "The slab is bare and stoichiometric. A learned potential (PET-OMat) chose its cut and starting positions, from which r²SCAN relaxed it. A reconstruction may have been missed, and no other thickness was tried.", "The remaining notes are on the crystal's structure and ground state.", "r²SCAN puts the magnetic metals Cr, Fe and Co too low in energy beside many of their compounds, so one that has been made can seem unstable, most of all where that element is among its competing phases.", "r²SCAN can give a metal moments that are too large, or that the real one lacks, and can choose the wrong order."], "caution": "The crystal's structure or ground state is in some doubt; see the notes after the results.", "structure": {"cell": {"a": 3.056, "c": 6.241}, "sites": [["Ti", "2g", 0, 0, 0.2328], ["Co", "1c", 0.5, 0.5, 0], ["Pd", "1d", 0.5, 0.5, 0.5]], "relaxed_in": "r²SCAN", "starting_structure": "a calculated one from the Alexandria database", "slab": {"atoms": 40, "thickness_A": 15.3, "surface_cell": {"a": 3.06, "b": 12.48, "gamma": 90.0}}}, "values": {"surface_energy_J_per_m2": 2.12, "work_function_eV": 4.18, "tensile_surface_stress_averaged_over_directions_N_per_m": 1.6, "outer_atoms_move_out_from_slab_middle_A": {"Co": -0.32, "Pd": 0.06}, "moment_within_spheres_of_topmost_atoms_μB": {"Co": 1.33}, "their_moment_within_spheres_in_the_crystal_μB": {"Co": 1.61}}, "ground_state": {"method": "r²SCAN", "program": "dft", "energy_above_hull_meV_per_atom": 45, "magnetic_order": "antiferromagnetic"}, "notes_on_the_results": {"notes": ["Another cut of this face gives 2.12 J/m², as the mean of its two sides.", "Another cut of this face gives 2.45 J/m².", "The remaining notes are on the crystal's structure and ground state.", "The crystal's relaxation moved far from the starting structure."]}, "run_times": {"this_property": ["The learned potential PET-OMat, first guess at the structure, which DFT may not use (8 atoms): 7 s on 4 vCPUs (Intel Xeon).", "The learned potential PET-OMat, screening and relaxations of candidate slabs, 3 runs (at most 96 atoms): from 25 s (1 face) to 3.2 min (14 faces) on 16 vCPUs, summing to 4.4 min.", "r²SCAN relaxation in a fixed cell, 5 runs (spin-polarised, cell with vacuum): from 22 s (8 atoms, 144 k-points, 6 steps) to 4.9 min (40 atoms, 36 k-points, 8 steps) on 16 vCPUs (AMD EPYC), summing to 14 min.", "r²SCAN single point, 7 runs (spin-polarised): from 19 s (8 atoms, 1,944 k-points) to 3.2 min (40 atoms, 90 k-points, cell with vacuum) on 16 vCPUs (AMD EPYC), summing to 12 min.", "r²SCAN single point (8 atoms, 324 k-points, spin-polarised, cell with vacuum): 52 s on 4 vCPUs (AMD EPYC).", "Together these used 8.2 vCPU-hours.", "These runs were for 5 cuts of its faces together."]}}